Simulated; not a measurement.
{"formula": "Sc2MoMn", "space_group": "P4mm", "property": "Bader charges", "method": {"name": "r²SCAN, with Bader's analysis of the density", "program": "our DFT code", "known_error": "In our tests on over 100 crystals, our DFT code's and VASP's mean charges of an element differed by 0.01 e in the median, and by about 0.3 e at most, in perchlorates, where our DFT code's match a calculation with all the electrons."}, "notes": ["Sites are numbered by element in the order of the structure's list, and are given only where an element's atoms differ by 0.05 e or more.", "A Bader charge is not an oxidation state: in a salt it's usually smaller, and in an alloy it also counts how the atoms share the space.", "Our own script averages the atoms' charges, and gives any maximum of the density on a bond between two like atoms of a non-metal or metalloid to those atoms.", "Electrons between the atoms, as in an electride, count as an atom's unless the density has a maximum there.", "The remaining notes are on the crystal's structure and ground state.", "r²SCAN can give a metal moments that are too large, or that the real one lacks, and can choose the wrong order."], "values": {"mean_charges_e": {"Sc": 1.01, "Mo": -1.16, "Mn": -0.86}, "charges_of_unlike_sites_e": {"Sc1": 0.92, "Sc2": 1.11}, "mean_basin_volumes_Å3": {"Sc": 16.3, "Mo": 24.6, "Mn": 20.2}}, "structure": {"cell": {"a": 3.152, "c": 7.799}, "sites": [["Sc", "1a", 0, 0, 0], ["Sc", "1b", 0.5, 0.5, 0.3536], ["Mo", "1a", 0, 0, 0.5907], ["Mn", "1b", 0.5, 0.5, 0.7557]], "relaxed_in": "r²SCAN", "starting_structure": "a calculated one from the Alexandria database"}, "ground_state": {"method": "r²SCAN", "program": "our DFT code", "energy_above_hull_meV_per_atom": 162, "magnetic_order": "ferrimagnetic"}, "run_times": {"this_property": ["Our DFT code, r²SCAN single point with Bader charges (4 atoms, 3,600 k-points, spin-polarised): 42 s on 16 vCPUs (AMD EPYC)."]}}